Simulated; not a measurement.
{"material": "amorphous Ti₀.₇Mg₀.₃O₁.₇ on 4H-SiC", "family": "amorphous insulators on GaN and silicon carbide", "design": {"channel": "4H-SiC", "host": "Ti", "guest": "Mg", "share": 0.3, "nitrogen": 0}, "what": "one periodic stack of amorphous Ti₀.₇Mg₀.₃O₁.₇ and 4H-SiC(0001), with two interfaces", "formula": "Mg11Ti26C120H24O75Si120", "method": "Quenched from the melt with the learned potential PET-MAD, and partly relaxed in r²SCAN with the channel's inner planes held. The barriers use this stack's line-up, HSE06 edges for the channel, and dielectric-dependent PBE0 edges for the vibrating glass. The channel is two mirrored halves, whose backs are capped with hydrogen and face each other across a gap.", "check_against_measurements": {"summary": "Barriers for holes were compared with 18 photoemission values from three groups, mostly of simple oxides on GaN. A change of insulator within one group's values was 0.63 eV off, against 1.03 eV for predicting no change, but among the metal oxides alone it was hardly better than predicting no change. Barriers for electrons failed the same check (1.6 eV off, no better than no change), and oxynitrides, the interface's own dipole and the other properties are unchecked.", "properties": {"barrier for holes": {"bar": "missed, with an error in a change of 0.63 eV, where 0.5 was allowed and predicting no change gives 1.03", "least_change_taken_as_resolved": "0.65 eV"}}, "failed": {"barrier for electrons": "an error in a change of 1.63 eV, against a bar of 0.50 and 1.60 for predicting no change"}}, "known_limit": "Against 12 measured cases on GaN and SiC, ten of this method's conduction edges were within about 0.8 eV, as often high as low. MgO's was about 3 eV too low, and that of an oxide of Al and Ti 1.5 eV too high. So a change in the barrier for electrons between insulators was no better than predicting none.", "caveats": ["By our own rule, a cell is partly crystallised if its cations' strongest Bragg peak is over half a perfect crystal's. Glassy ones have 0.15 to 0.4 of it, and some lie between.", "The hybrid's gaps of these glasses can miss those of real films by about 2 eV either way. Silica's is 9.9 eV against a measured 8.9 (Afanas'ev and Stesmans, 2000), and MgO's barriers on GaN are 2.3 eV for holes and 0.1 for electrons, against a measured 1.2 and 2.8 (Supardan and colleagues, 2019)."], "quench_ps": 13.8, "partly_crystallised": false, "strongest_bragg_peak_of_the_cations": 0.283, "barriers_ev": {"electrons": -0.226, "holes": 2.075}, "r2scan_gap_at_one_k_point_ev": 1.049, "largest_force_left_ev_angstrom": 0.134, "structure_from_learned_potential": {"lattice_angstrom": [[9.228, 5.328, 0.0], [-9.228, 5.328, 0.0], [0.0, 0.0, 44.677]], "sites_fractional": [["Si", 0.0029, 0.501, 0.6131], ["Si", 0.1623, 0.8342, 0.6121], ["Si", 0.0003, 0.002, 0.6125], ["Si", 0.1658, 0.3336, 0.6129], ["Si", 0.3369, 0.6744, 0.6125], ["Si", 0.3337, 0.1705, 0.6126], ["Si", 0.5043, 0.5052, 0.6146], ["Si", 0.6662, 0.8374, 0.613], ["Si", 0.5012, 0.0043, 0.6122], ["Si", 0.6655, 0.3325, 0.6155], ["Si", 0.8313, 0.6704, 0.6132], ["Si", 0.8353, 0.1718, 0.6139], ["C", 0.1668, 0.6688, 0.599], ["C", 0.3326, 0.0023, 0.5994], ["C", 0.1668, 0.168, 0.5986], ["C", 0.3349, 0.5027, 0.6006], ["C", 0.5027, 0.8388, 0.598], ["C", 0.5022, 0.337, 0.6], ["C", 0.6663, 0.6704, 0.5991], ["C", 0.834, 0.0039, 0.5997], ["C", 0.6688, 0.1708, 0.5994], ["C", 0.8329, 0.5015, 0.6012], ["C", 0.9966, 0.8347, 0.5981], ["C", 0.0008, 0.3348, 0.5986], ["Si", 0.1665, 0.6667, 0.5569], ["Si", 0.3331, 0.0004, 0.557], ["Si", 0.1665, 0.1668, 0.5567], ["Si", 0.3338, 0.5003, 0.5576], ["Si", 0.5007, 0.8344, 0.5566], ["Si", 0.5008, 0.3342, 0.5575], ["Si", 0.6664, 0.6672, 0.557], ["Si", 0.8333, 0.0007, 0.5572], ["Si", 0.6673, 0.1677, 0.5572], ["Si", 0.8329, 0.4999, 0.5578], ["Si", 0.999, 0.8334, 0.5566], ["Si", 0.9999, 0.3333, 0.5568], ["C", 0.1667, 0.5, 0.5431], ["C", 0.3333, 0.8333, 0.5431], ["C", 0.1667, 1.0, 0.5431], ["C", 0.3333, 0.3333, 0.5431], ["C", 0.5, 0.6667, 0.5431], ["C", 0.5, 0.1667, 0.5431], ["C", 0.6667, 0.5, 0.5431], ["C", 0.8333, 0.8333, 0.5431], ["C", 0.6667, 1.0, 0.5431], ["C", 0.8333, 0.3333, 0.5431], ["C", 0.0, 0.6667, 0.5431], ["C", 0.0, 0.1667, 0.5431], ["Si", 0.1667, 0.5, 0.5007], ["Si", 0.3333, 0.8333, 0.5007], ["Si", 0.1667, 1.0, 0.5007], ["Si", 0.3333, 0.3333, 0.5007], ["Si", 0.5, 0.6667, 0.5007], ["Si", 0.5, 0.1667, 0.5007], ["Si", 0.6667, 0.5, 0.5007], ["Si", 0.8333, 0.8333, 0.5007], ["Si", 0.6667, 1.0, 0.5007], ["Si", 0.8333, 0.3333, 0.5007], ["Si", 0.0, 0.6667, 0.5007], ["Si", 0.0, 0.1667, 0.5007], ["C", 0.1667, 0.6667, 0.4866], ["C", 0.3333, 0.0, 0.4866], ["C", 0.1667, 0.1667, 0.4866], ["C", 0.3333, 0.5, 0.4866], ["C", 0.5, 0.8333, 0.4866], ["C", 0.5, 0.3333, 0.4866], ["C", 0.6667, 0.6667, 0.4866], ["C", 0.8333, 0.0, 0.4866], ["C", 0.6667, 0.1667, 0.4866], ["C", 0.8333, 0.5, 0.4866], ["C", 0.0, 0.8333, 0.4866], ["C", 0.0, 0.3333, 0.4866], ["Si", 0.1667, 0.6667, 0.4443], ["Si", 0.3333, 0.0, 0.4443], ["Si", 0.1667, 0.1667, 0.4443], ["Si", 0.3333, 0.5, 0.4443], ["Si", 0.5, 0.8333, 0.4443], ["Si", 0.5, 0.3333, 0.4443], ["Si", 0.6667, 0.6667, 0.4443], ["Si", 0.8333, 0.0, 0.4443], ["Si", 0.6667, 0.1667, 0.4443], ["Si", 0.8333, 0.5, 0.4443], ["Si", 0.0, 0.8333, 0.4443], ["Si", 0.0, 0.3333, 0.4443], ["C", 1.0, 0.5, 0.4303], ["C", 0.1667, 0.8333, 0.4303], ["C", 0.0, 0.0, 0.4303], ["C", 0.1667, 0.3333, 0.4303], ["C", 0.3333, 0.6667, 0.4303], ["C", 0.3333, 0.1667, 0.4303], ["C", 0.5, 0.5, 0.4303], ["C", 0.6667, 0.8333, 0.4303], ["C", 0.5, 1.0, 0.4303], ["C", 0.6667, 0.3333, 0.4303], ["C", 0.8333, 0.6667, 0.4303], ["C", 0.8333, 0.1667, 0.4303], ["Si", 1.0, 0.5, 0.388], ["Si", 0.1667, 0.8333, 0.388], ["Si", 0.0, 0.0, 0.388], ["Si", 0.1667, 0.3333, 0.388], ["Si", 0.3333, 0.6667, 0.388], ["Si", 0.3333, 0.1667, 0.388], ["Si", 0.5, 0.5, 0.388], ["Si", 0.6667, 0.8333, 0.388], ["Si", 0.5, 1.0, 0.388], ["Si", 0.6667, 0.3333, 0.388], ["Si", 0.8333, 0.6667, 0.388], ["Si", 0.8333, 0.1667, 0.388], ["C", 0.1667, 0.6667, 0.3738], ["C", 0.3333, 0.0, 0.3738], ["C", 0.1667, 0.1667, 0.3738], ["C", 0.3333, 0.5, 0.3738], ["C", 0.5, 0.8333, 0.3738], ["C", 0.5, 0.3333, 0.3738], ["C", 0.6667, 0.6667, 0.3738], ["C", 0.8333, 0.0, 0.3738], ["C", 0.6667, 0.1667, 0.3738], ["C", 0.8333, 0.5, 0.3738], ["C", 0.0, 0.8333, 0.3738], ["C", 0.0, 0.3333, 0.3738], ["H", 0.1667, 0.6667, 0.3499], ["H", 0.3333, 0.0, 0.3499], ["H", 0.1667, 0.1667, 0.3499], ["H", 0.3333, 0.5, 0.3499], ["H", 0.5, 0.8333, 0.3499], ["H", 0.5, 0.3333, 0.3499], ["H", 0.6667, 0.6667, 0.3499], ["H", 0.8333, 0.0, 0.3499], ["H", 0.6667, 0.1667, 0.3499], ["H", 0.8333, 0.5, 0.3499], ["H", 0.0, 0.8333, 0.3499], ["H", 0.0, 0.3333, 0.3499], ["Si", 0.994, 0.4949, 0.9981], ["Si", 0.1685, 0.8322, 0.9998], ["Si", 0.0029, 0.9989, 0.9988], ["Si", 0.1668, 0.3333, 0.9976], ["Si", 0.3319, 0.6662, 0.9994], ["Si", 0.3303, 0.1636, 0.9994], ["Si", 0.5018, 0.5013, 1.0], ["Si", 0.6633, 0.8277, 0.0002], ["Si", 0.502, 0.9994, 0.0022], ["Si", 0.6648, 0.3306, 0.9997], ["Si", 0.8288, 0.6645, 0.9986], ["Si", 0.8341, 0.1649, 0.9993], ["C", 0.1631, 0.6626, 0.0128], ["C", 0.3336, 0.9988, 0.0145], ["C", 0.1658, 0.1667, 0.0136], ["C", 0.3336, 0.5006, 0.0134], ["C", 0.4983, 0.8306, 0.0147], ["C", 0.4985, 0.3313, 0.0129], ["C", 0.6667, 0.6655, 0.0148], ["C", 0.8333, 0.9973, 0.0127], ["C", 0.6681, 0.1663, 0.0144], ["C", 0.831, 0.4986, 0.0134], ["C", 0.9998, 0.8306, 0.013], ["C", 0.9991, 0.3323, 0.013], ["Si", 0.1656, 0.6655, 0.0558], ["Si", 0.333, 0.9998, 0.0565], ["Si", 0.1664, 0.1669, 0.0558], ["Si", 0.3332, 0.5002, 0.0558], ["Si", 0.4995, 0.8323, 0.0566], ["Si", 0.4996, 0.333, 0.0559], ["Si", 0.6668, 0.6665, 0.0565], ["Si", 0.8338, 0.9998, 0.0557], ["Si", 0.6673, 0.1671, 0.0565], ["Si", 0.8331, 0.4999, 0.0559], ["Si", 0.9999, 0.8328, 0.0558], ["Si", 0.0, 0.3334, 0.0556], ["C", 0.1667, 0.5, 0.0703], ["C", 0.3333, 0.8333, 0.0703], ["C", 0.1667, 1.0, 0.0703], ["C", 0.3333, 0.3333, 0.0703], ["C", 0.5, 0.6667, 0.0703], ["C", 0.5, 0.1667, 0.0703], ["C", 0.6667, 0.5, 0.0703], ["C", 0.8333, 0.8333, 0.0703], ["C", 0.6667, 1.0, 0.0703], ["C", 0.8333, 0.3333, 0.0703], ["C", 0.0, 0.6667, 0.0703], ["C", 0.0, 0.1667, 0.0703], ["Si", 0.1667, 0.5, 0.1127], ["Si", 0.3333, 0.8333, 0.1127], ["Si", 0.1667, 1.0, 0.1127], ["Si", 0.3333, 0.3333, 0.1127], ["Si", 0.5, 0.6667, 0.1127], ["Si", 0.5, 0.1667, 0.1127], ["Si", 0.6667, 0.5, 0.1127], ["Si", 0.8333, 0.8333, 0.1127], ["Si", 0.6667, 1.0, 0.1127], ["Si", 0.8333, 0.3333, 0.1127], ["Si", 0.0, 0.6667, 0.1127], ["Si", 0.0, 0.1667, 0.1127], ["C", 0.1667, 0.6667, 0.1268], ["C", 0.3333, 0.0, 0.1268], ["C", 0.1667, 0.1667, 0.1268], ["C", 0.3333, 0.5, 0.1268], ["C", 0.5, 0.8333, 0.1268], ["C", 0.5, 0.3333, 0.1268], ["C", 0.6667, 0.6667, 0.1268], ["C", 0.8333, 0.0, 0.1268], ["C", 0.6667, 0.1667, 0.1268], ["C", 0.8333, 0.5, 0.1268], ["C", 0.0, 0.8333, 0.1268], ["C", 0.0, 0.3333, 0.1268], ["Si", 0.1667, 0.6667, 0.1691], ["Si", 0.3333, 0.0, 0.1691], ["Si", 0.1667, 0.1667, 0.1691], ["Si", 0.3333, 0.5, 0.1691], ["Si", 0.5, 0.8333, 0.1691], ["Si", 0.5, 0.3333, 0.1691], ["Si", 0.6667, 0.6667, 0.1691], ["Si", 0.8333, 0.0, 0.1691], ["Si", 0.6667, 0.1667, 0.1691], ["Si", 0.8333, 0.5, 0.1691], ["Si", 0.0, 0.8333, 0.1691], ["Si", 0.0, 0.3333, 0.1691], ["C", 1.0, 0.5, 0.183], ["C", 0.1667, 0.8333, 0.183], ["C", 0.0, 0.0, 0.183], ["C", 0.1667, 0.3333, 0.183], ["C", 0.3333, 0.6667, 0.183], ["C", 0.3333, 0.1667, 0.183], ["C", 0.5, 0.5, 0.183], ["C", 0.6667, 0.8333, 0.183], ["C", 0.5, 1.0, 0.183], ["C", 0.6667, 0.3333, 0.183], ["C", 0.8333, 0.6667, 0.183], ["C", 0.8333, 0.1667, 0.183], ["Si", 1.0, 0.5, 0.2254], ["Si", 0.1667, 0.8333, 0.2254], ["Si", 0.0, 0.0, 0.2254], ["Si", 0.1667, 0.3333, 0.2254], ["Si", 0.3333, 0.6667, 0.2254], ["Si", 0.3333, 0.1667, 0.2254], ["Si", 0.5, 0.5, 0.2254], ["Si", 0.6667, 0.8333, 0.2254], ["Si", 0.5, 1.0, 0.2254], ["Si", 0.6667, 0.3333, 0.2254], ["Si", 0.8333, 0.6667, 0.2254], ["Si", 0.8333, 0.1667, 0.2254], ["C", 0.1667, 0.6667, 0.2395], ["C", 0.3333, 0.0, 0.2395], ["C", 0.1667, 0.1667, 0.2395], ["C", 0.3333, 0.5, 0.2395], ["C", 0.5, 0.8333, 0.2395], ["C", 0.5, 0.3333, 0.2395], ["C", 0.6667, 0.6667, 0.2395], ["C", 0.8333, 0.0, 0.2395], ["C", 0.6667, 0.1667, 0.2395], ["C", 0.8333, 0.5, 0.2395], ["C", 0.0, 0.8333, 0.2395], ["C", 0.0, 0.3333, 0.2395], ["H", 0.1667, 0.6667, 0.2635], ["H", 0.3333, 0.0, 0.2635], ["H", 0.1667, 0.1667, 0.2635], ["H", 0.3333, 0.5, 0.2635], ["H", 0.5, 0.8333, 0.2635], ["H", 0.5, 0.3333, 0.2635], ["H", 0.6667, 0.6667, 0.2635], ["H", 0.8333, 0.0, 0.2635], ["H", 0.6667, 0.1667, 0.2635], ["H", 0.8333, 0.5, 0.2635], ["H", 0.0, 0.8333, 0.2635], ["H", 0.0, 0.3333, 0.2635], ["Mg", 0.7728, 0.496, 0.8021], ["O", 0.8258, 0.6838, 0.6502], ["O", 0.1706, 0.4853, 0.7018], ["O", 0.1337, 0.8285, 0.6475], ["O", 0.2461, 0.1021, 0.8423], ["Mg", 0.8778, 0.3325, 0.7501], ["Ti", 0.9858, 0.1444, 0.7837], ["O", 0.9697, 0.4837, 0.9609], ["O", 0.7481, 0.6197, 0.9007], ["O", 0.47, 0.5638, 0.79], ["O", 0.6704, 0.3225, 0.9626], ["O", 0.6066, 0.5384, 0.7078], ["Ti", 0.3028, 0.0735, 0.8788], ["O", 0.3481, 0.4925, 0.741], ["O", 0.7196, 0.3342, 0.8317], ["O", 0.2181, 0.7044, 0.7471], ["Ti", 0.8565, 0.813, 0.8221], ["O", 0.1851, 0.1015, 0.9042], ["O", 0.6022, 0.0333, 0.8514], ["O", 0.5012, 0.2046, 0.881], ["O", 0.7245, 0.7383, 0.7563], ["O", 0.3794, 0.0048, 0.7459], ["O", 0.6529, 0.316, 0.6524], ["Ti", 0.1652, 0.2938, 0.7293], ["O", 0.6846, 0.8142, 0.8159], ["Ti", 0.4811, 0.8548, 0.674], ["O", 0.5015, 0.7064, 0.6962], ["O", 0.5091, 0.5153, 0.9636], ["O", 0.5001, 0.8758, 0.912], ["O", 0.6522, 0.0188, 0.6941], ["O", 0.1503, 0.9841, 0.6967], ["Mg", 0.9303, 0.6204, 0.934], ["Ti", 0.3317, 0.6463, 0.7215], ["Ti", 0.0231, 0.3649, 0.6772], ["O", 0.0681, 0.8307, 0.753], ["Ti", 0.3246, 0.257, 0.8185], ["O", 0.3298, 0.184, 0.6493], ["Ti", 0.6949, 0.1658, 0.8176], ["O", 0.6789, 0.2199, 0.772], ["O", 0.9617, 0.9666, 0.7949], ["Mg", 0.6867, 0.4167, 0.8758], ["O", 0.5072, 0.0104, 0.6488], ["Mg", 0.9311, 0.9112, 0.7473], ["O", 0.7092, 0.6035, 0.8311], ["O", 0.3161, 0.1436, 0.9631], ["Mg", 0.7093, 0.9853, 0.937], ["O", 0.8131, 0.6589, 0.9622], ["O", 0.1179, 0.1343, 0.7486], ["Mg", 0.2554, 0.4699, 0.7829], ["Mg", 0.5054, 0.352, 0.6809], ["Mg", 0.6707, 0.883, 0.7755], ["O", 0.509, 0.9915, 0.9652], ["Ti", 0.3713, 0.8589, 0.9412], ["O", 0.5651, 0.2363, 0.7102], ["Ti", 0.0675, 0.6971, 0.7809], ["O", 0.4098, 0.2123, 0.7864], ["O", 0.3307, 0.6778, 0.9617], ["O", 0.8281, 0.1652, 0.9623], ["O", 0.3574, 0.7061, 0.6478], ["O", 0.1519, 0.3154, 0.6494], ["Mg", 0.8326, 0.0141, 0.678], ["O", 0.7062, 0.148, 0.9115], ["Ti", 0.5409, 0.0466, 0.8911], ["Ti", 0.3909, 0.87, 0.769], ["Ti", 0.5722, 0.5655, 0.7516], ["O", 0.2615, 0.777, 0.8021], ["Ti", 0.6778, 0.1979, 0.6849], ["O", 0.0124, 0.4848, 0.6494], ["O", 0.1753, 0.3461, 0.962], ["O", 0.3435, 0.9858, 0.916], ["O", 0.3073, 0.2865, 0.7009], ["O", 0.3327, 0.8152, 0.6992], ["Ti", 0.994, 0.8152, 0.6745], ["O", 0.9367, 0.5131, 0.7729], ["O", 0.1874, 0.8396, 0.9625], ["O", 0.8342, 0.8348, 0.6959], ["O", 0.0214, 0.9966, 0.9623], ["O", 0.4835, 0.7865, 0.751], ["O", 0.9546, 0.7121, 0.808], ["O", 0.5361, 0.9648, 0.7981], ["Ti", 0.5267, 0.2228, 0.7561], ["O", 0.8412, 0.1808, 0.6509], ["Ti", 0.8048, 0.3154, 0.9392], ["O", 0.858, 0.3161, 0.703], ["Ti", 0.8851, 0.8122, 0.8953], ["O", 0.0035, 0.003, 0.6497], ["O", 0.4373, 0.4162, 0.8407], ["Ti", 0.6425, 0.6666, 0.9341], ["O", 0.8649, 0.182, 0.8095], ["O", 0.6262, 0.4372, 0.7625], ["O", 0.0358, 0.8171, 0.9153], ["O", 0.5282, 0.5162, 0.6511], ["O", 0.6513, 0.8161, 0.9637], ["Mg", 0.3361, 0.5016, 0.943], ["Ti", 0.4181, 0.8591, 0.8351], ["O", 0.3324, 0.9154, 0.8623], ["Ti", 0.1695, 0.0045, 0.9393], ["O", 0.0298, 0.1899, 0.6963], ["Ti", 0.1899, 0.8558, 0.7208], ["O", 0.6639, 0.8414, 0.6501], ["O", 0.0343, 0.7128, 0.7002], ["O", 0.7759, 0.8674, 0.9146], ["O", 0.8416, 0.0502, 0.7558], ["O", 0.9309, 0.8848, 0.8575], ["O", 0.4244, 0.6985, 0.8421], ["Ti", 0.5372, 0.6129, 0.8282], ["O", 0.0663, 0.3432, 0.7584], ["Ti", 0.1793, 0.1586, 0.6754], ["Ti", 0.6542, 0.6778, 0.6808], ["O", 0.8341, 0.4332, 0.9081], ["O", 0.4888, 0.6057, 0.9132], ["O", 0.1828, 0.285, 0.8032]]}, "structure_after_r2scan": {"lattice_angstrom": [[9.228, 5.328, 0.0], [-9.228, 5.328, 0.0], [0.0, 0.0, 44.677]], "sites_fractional": [["Si", 0.0032, 0.4998, 0.6135], ["Si", 0.1624, 0.8329, 0.6125], ["Si", 0.0003, 0.0003, 0.6127], ["Si", 0.1659, 0.3324, 0.6132], ["Si", 0.3367, 0.673, 0.6129], ["Si", 0.3341, 0.1695, 0.6127], ["Si", 0.5041, 0.5036, 0.6146], ["Si", 0.666, 0.8356, 0.6132], ["Si", 0.5013, 0.0031, 0.6128], ["Si", 0.6655, 0.3311, 0.6155], ["Si", 0.8312, 0.6685, 0.6134], ["Si", 0.8352, 0.1705, 0.614], ["C", 0.167, 0.6678, 0.5994], ["C", 0.3328, 0.0012, 0.5999], ["C", 0.1668, 0.1669, 0.5989], ["C", 0.3348, 0.5016, 0.6009], ["C", 0.5025, 0.8376, 0.5984], ["C", 0.5022, 0.3358, 0.6001], ["C", 0.6664, 0.6691, 0.5993], ["C", 0.834, 0.0025, 0.6001], ["C", 0.6686, 0.1692, 0.5997], ["C", 0.8333, 0.5004, 0.6015], ["C", 0.9969, 0.8334, 0.5985], ["C", 0.0009, 0.3338, 0.5989], ["Si", 0.1665, 0.6665, 0.5571], ["Si", 0.3332, 0.0001, 0.5571], ["Si", 0.1665, 0.1665, 0.5568], ["Si", 0.3337, 0.5001, 0.5576], ["Si", 0.5007, 0.8342, 0.5567], ["Si", 0.5007, 0.3339, 0.5575], ["Si", 0.6664, 0.667, 0.5571], ["Si", 0.8333, 0.0004, 0.5573], ["Si", 0.6673, 0.1673, 0.5573], ["Si", 0.833, 0.4997, 0.5578], ["Si", 0.9989, 0.8331, 0.5567], ["Si", 1.0, 0.3331, 0.557], ["C", 0.1667, 0.5, 0.5431], ["C", 0.3333, 0.8333, 0.5431], ["C", 0.1667, 1.0, 0.5431], ["C", 0.3333, 0.3333, 0.5431], ["C", 0.5, 0.6667, 0.5431], ["C", 0.5, 0.1667, 0.5431], ["C", 0.6667, 0.5, 0.5431], ["C", 0.8333, 0.8333, 0.5431], ["C", 0.6667, 1.0, 0.5431], ["C", 0.8333, 0.3333, 0.5431], ["C", 0.0, 0.6667, 0.5431], ["C", 0.0, 0.1667, 0.5431], ["Si", 0.1667, 0.5, 0.5007], ["Si", 0.3333, 0.8333, 0.5007], ["Si", 0.1667, 1.0, 0.5007], ["Si", 0.3333, 0.3333, 0.5007], ["Si", 0.5, 0.6667, 0.5007], ["Si", 0.5, 0.1667, 0.5007], ["Si", 0.6667, 0.5, 0.5007], ["Si", 0.8333, 0.8333, 0.5007], ["Si", 0.6667, 1.0, 0.5007], ["Si", 0.8333, 0.3333, 0.5007], ["Si", 0.0, 0.6667, 0.5007], ["Si", 0.0, 0.1667, 0.5007], ["C", 0.1667, 0.6667, 0.4866], ["C", 0.3333, 0.0, 0.4866], ["C", 0.1667, 0.1667, 0.4866], ["C", 0.3333, 0.5, 0.4866], ["C", 0.5, 0.8333, 0.4866], ["C", 0.5, 0.3333, 0.4866], ["C", 0.6667, 0.6667, 0.4866], ["C", 0.8333, 0.0, 0.4866], ["C", 0.6667, 0.1667, 0.4866], ["C", 0.8333, 0.5, 0.4866], ["C", 0.0, 0.8333, 0.4866], ["C", 0.0, 0.3333, 0.4866], ["Si", 0.1667, 0.6667, 0.4443], ["Si", 0.3333, 0.0, 0.4443], ["Si", 0.1667, 0.1667, 0.4443], ["Si", 0.3333, 0.5, 0.4443], ["Si", 0.5, 0.8333, 0.4443], ["Si", 0.5, 0.3333, 0.4443], ["Si", 0.6667, 0.6667, 0.4443], ["Si", 0.8333, 0.0, 0.4443], ["Si", 0.6667, 0.1667, 0.4443], ["Si", 0.8333, 0.5, 0.4443], ["Si", 0.0, 0.8333, 0.4443], ["Si", 0.0, 0.3333, 0.4443], ["C", 1.0, 0.5, 0.4303], ["C", 0.1667, 0.8333, 0.4303], ["C", 0.0, 0.0, 0.4303], ["C", 0.1667, 0.3333, 0.4303], ["C", 0.3333, 0.6667, 0.4303], ["C", 0.3333, 0.1667, 0.4303], ["C", 0.5, 0.5, 0.4303], ["C", 0.6667, 0.8333, 0.4303], ["C", 0.5, 1.0, 0.4303], ["C", 0.6667, 0.3333, 0.4303], ["C", 0.8333, 0.6667, 0.4303], ["C", 0.8333, 0.1667, 0.4303], ["Si", 1.0, 0.5, 0.388], ["Si", 0.1667, 0.8333, 0.388], ["Si", 0.0, 0.0, 0.388], ["Si", 0.1667, 0.3333, 0.388], ["Si", 0.3333, 0.6667, 0.388], ["Si", 0.3333, 0.1667, 0.388], ["Si", 0.5, 0.5, 0.388], ["Si", 0.6667, 0.8333, 0.388], ["Si", 0.5, 1.0, 0.388], ["Si", 0.6667, 0.3333, 0.388], ["Si", 0.8333, 0.6667, 0.388], ["Si", 0.8333, 0.1667, 0.388], ["C", 0.1667, 0.6667, 0.3738], ["C", 0.3333, 0.0, 0.3738], ["C", 0.1667, 0.1667, 0.3738], ["C", 0.3333, 0.5, 0.3738], ["C", 0.5, 0.8333, 0.3738], ["C", 0.5, 0.3333, 0.3738], ["C", 0.6667, 0.6667, 0.3738], ["C", 0.8333, 0.0, 0.3738], ["C", 0.6667, 0.1667, 0.3738], ["C", 0.8333, 0.5, 0.3738], ["C", 0.0, 0.8333, 0.3738], ["C", 0.0, 0.3333, 0.3738], ["H", 0.1667, 0.6667, 0.3499], ["H", 0.3333, 0.0, 0.3499], ["H", 0.1667, 0.1667, 0.3499], ["H", 0.3333, 0.5, 0.3499], ["H", 0.5, 0.8333, 0.3499], ["H", 0.5, 0.3333, 0.3499], ["H", 0.6667, 0.6667, 0.3499], ["H", 0.8333, 0.0, 0.3499], ["H", 0.6667, 0.1667, 0.3499], ["H", 0.8333, 0.5, 0.3499], ["H", 0.0, 0.8333, 0.3499], ["H", 0.0, 0.3333, 0.3499], ["Si", 0.9936, 0.4943, 0.9986], ["Si", 0.1687, 0.832, 0.0003], ["Si", 0.0032, 0.9985, 0.9992], ["Si", 0.1666, 0.333, 0.9981], ["Si", 0.3317, 0.6658, 0.9999], ["Si", 0.3304, 0.1632, 0.9999], ["Si", 0.5019, 0.5009, 0.0005], ["Si", 0.6633, 0.8275, 0.0006], ["Si", 0.5011, 0.9987, 0.0026], ["Si", 0.6649, 0.33, 0.0001], ["Si", 0.8284, 0.6638, 0.9992], ["Si", 0.8339, 0.1647, 0.9997], ["C", 0.1628, 0.6621, 0.0129], ["C", 0.3336, 0.9986, 0.0148], ["C", 0.1659, 0.1664, 0.0138], ["C", 0.3336, 0.5002, 0.0136], ["C", 0.4983, 0.8305, 0.0148], ["C", 0.4985, 0.3309, 0.0131], ["C", 0.6666, 0.6653, 0.0151], ["C", 0.8335, 0.9971, 0.0127], ["C", 0.6677, 0.1656, 0.0145], ["C", 0.8308, 0.4981, 0.0136], ["C", 0.9998, 0.8301, 0.0132], ["C", 0.9992, 0.3319, 0.0132], ["Si", 0.1654, 0.6652, 0.0559], ["Si", 0.333, 0.9998, 0.0566], ["Si", 0.1664, 0.1668, 0.0559], ["Si", 0.3332, 0.5002, 0.0559], ["Si", 0.4995, 0.8321, 0.0567], ["Si", 0.4996, 0.3328, 0.056], ["Si", 0.6667, 0.6665, 0.0566], ["Si", 0.8338, 0.9997, 0.0558], ["Si", 0.6672, 0.1668, 0.0565], ["Si", 0.8329, 0.4997, 0.0559], ["Si", 0.9998, 0.8326, 0.0558], ["Si", 0.9999, 0.3332, 0.0557], ["C", 0.1667, 0.5, 0.0703], ["C", 0.3333, 0.8333, 0.0703], ["C", 0.1667, 1.0, 0.0703], ["C", 0.3333, 0.3333, 0.0703], ["C", 0.5, 0.6667, 0.0703], ["C", 0.5, 0.1667, 0.0703], ["C", 0.6667, 0.5, 0.0703], ["C", 0.8333, 0.8333, 0.0703], ["C", 0.6667, 1.0, 0.0703], ["C", 0.8333, 0.3333, 0.0703], ["C", 0.0, 0.6667, 0.0703], ["C", 0.0, 0.1667, 0.0703], ["Si", 0.1667, 0.5, 0.1127], ["Si", 0.3333, 0.8333, 0.1127], ["Si", 0.1667, 1.0, 0.1127], ["Si", 0.3333, 0.3333, 0.1127], ["Si", 0.5, 0.6667, 0.1127], ["Si", 0.5, 0.1667, 0.1127], ["Si", 0.6667, 0.5, 0.1127], ["Si", 0.8333, 0.8333, 0.1127], ["Si", 0.6667, 1.0, 0.1127], ["Si", 0.8333, 0.3333, 0.1127], ["Si", 0.0, 0.6667, 0.1127], ["Si", 0.0, 0.1667, 0.1127], ["C", 0.1667, 0.6667, 0.1268], ["C", 0.3333, 0.0, 0.1268], ["C", 0.1667, 0.1667, 0.1268], ["C", 0.3333, 0.5, 0.1268], ["C", 0.5, 0.8333, 0.1268], ["C", 0.5, 0.3333, 0.1268], ["C", 0.6667, 0.6667, 0.1268], ["C", 0.8333, 0.0, 0.1268], ["C", 0.6667, 0.1667, 0.1268], ["C", 0.8333, 0.5, 0.1268], ["C", 0.0, 0.8333, 0.1268], ["C", 0.0, 0.3333, 0.1268], ["Si", 0.1667, 0.6667, 0.1691], ["Si", 0.3333, 0.0, 0.1691], ["Si", 0.1667, 0.1667, 0.1691], ["Si", 0.3333, 0.5, 0.1691], ["Si", 0.5, 0.8333, 0.1691], ["Si", 0.5, 0.3333, 0.1691], ["Si", 0.6667, 0.6667, 0.1691], ["Si", 0.8333, 0.0, 0.1691], ["Si", 0.6667, 0.1667, 0.1691], ["Si", 0.8333, 0.5, 0.1691], ["Si", 0.0, 0.8333, 0.1691], ["Si", 0.0, 0.3333, 0.1691], ["C", 1.0, 0.5, 0.183], ["C", 0.1667, 0.8333, 0.183], ["C", 0.0, 0.0, 0.183], ["C", 0.1667, 0.3333, 0.183], ["C", 0.3333, 0.6667, 0.183], ["C", 0.3333, 0.1667, 0.183], ["C", 0.5, 0.5, 0.183], ["C", 0.6667, 0.8333, 0.183], ["C", 0.5, 1.0, 0.183], ["C", 0.6667, 0.3333, 0.183], ["C", 0.8333, 0.6667, 0.183], ["C", 0.8333, 0.1667, 0.183], ["Si", 1.0, 0.5, 0.2254], ["Si", 0.1667, 0.8333, 0.2254], ["Si", 0.0, 0.0, 0.2254], ["Si", 0.1667, 0.3333, 0.2254], ["Si", 0.3333, 0.6667, 0.2254], ["Si", 0.3333, 0.1667, 0.2254], ["Si", 0.5, 0.5, 0.2254], ["Si", 0.6667, 0.8333, 0.2254], ["Si", 0.5, 1.0, 0.2254], ["Si", 0.6667, 0.3333, 0.2254], ["Si", 0.8333, 0.6667, 0.2254], ["Si", 0.8333, 0.1667, 0.2254], ["C", 0.1667, 0.6667, 0.2395], ["C", 0.3333, 0.0, 0.2395], ["C", 0.1667, 0.1667, 0.2395], ["C", 0.3333, 0.5, 0.2395], ["C", 0.5, 0.8333, 0.2395], ["C", 0.5, 0.3333, 0.2395], ["C", 0.6667, 0.6667, 0.2395], ["C", 0.8333, 0.0, 0.2395], ["C", 0.6667, 0.1667, 0.2395], ["C", 0.8333, 0.5, 0.2395], ["C", 0.0, 0.8333, 0.2395], ["C", 0.0, 0.3333, 0.2395], ["H", 0.1667, 0.6667, 0.2635], ["H", 0.3333, 0.0, 0.2635], ["H", 0.1667, 0.1667, 0.2635], ["H", 0.3333, 0.5, 0.2635], ["H", 0.5, 0.8333, 0.2635], ["H", 0.5, 0.3333, 0.2635], ["H", 0.6667, 0.6667, 0.2635], ["H", 0.8333, 0.0, 0.2635], ["H", 0.6667, 0.1667, 0.2635], ["H", 0.8333, 0.5, 0.2635], ["H", 0.0, 0.8333, 0.2635], ["H", 0.0, 0.3333, 0.2635], ["Mg", 0.7747, 0.488, 0.8018], ["O", 0.8251, 0.681, 0.6507], ["O", 0.1679, 0.4786, 0.7026], ["O", 0.1356, 0.8271, 0.6482], ["O", 0.2505, 0.0943, 0.8421], ["Mg", 0.8822, 0.3295, 0.7491], ["Ti", 0.9886, 0.1349, 0.7841], ["O", 0.9678, 0.4823, 0.9613], ["O", 0.7475, 0.6177, 0.9018], ["O", 0.4727, 0.5465, 0.7905], ["O", 0.6706, 0.321, 0.963], ["O", 0.6087, 0.5333, 0.7076], ["Ti", 0.3068, 0.0708, 0.8795], ["O", 0.3481, 0.4855, 0.7413], ["O", 0.7221, 0.325, 0.8311], ["O", 0.2184, 0.6973, 0.7474], ["Ti", 0.86, 0.8041, 0.822], ["O", 0.192, 0.1028, 0.9043], ["O", 0.6091, 0.0268, 0.851], ["O", 0.5048, 0.2013, 0.8814], ["O", 0.7268, 0.7279, 0.7574], ["O", 0.3818, 0.9989, 0.7467], ["O", 0.6533, 0.3139, 0.6526], ["Ti", 0.1636, 0.2854, 0.7292], ["O", 0.6857, 0.8, 0.8156], ["Ti", 0.4827, 0.8498, 0.6741], ["O", 0.5032, 0.7016, 0.6968], ["O", 0.5092, 0.5146, 0.9641], ["O", 0.5038, 0.8752, 0.9127], ["O", 0.6533, 0.0133, 0.6946], ["O", 0.1498, 0.9807, 0.6974], ["Mg", 0.923, 0.6156, 0.9339], ["Ti", 0.3323, 0.6391, 0.7216], ["Ti", 0.0226, 0.3606, 0.6768], ["O", 0.0708, 0.8261, 0.7535], ["Ti", 0.3303, 0.2496, 0.8188], ["O", 0.3311, 0.1817, 0.6497], ["Ti", 0.6992, 0.1581, 0.8169], ["O", 0.6842, 0.2129, 0.7715], ["O", 0.9663, 0.9588, 0.7956], ["Mg", 0.6875, 0.4177, 0.8747], ["O", 0.5094, 0.0088, 0.6496], ["Mg", 0.9291, 0.9017, 0.7457], ["O", 0.7115, 0.5914, 0.8334], ["O", 0.3169, 0.1422, 0.9636], ["Mg", 0.7114, 0.9849, 0.9371], ["O", 0.8115, 0.6577, 0.9628], ["O", 0.1196, 0.1278, 0.7491], ["Mg", 0.2584, 0.4582, 0.7828], ["Mg", 0.5056, 0.3458, 0.6803], ["Mg", 0.6702, 0.8715, 0.7755], ["O", 0.5057, 0.9898, 0.9655], ["Ti", 0.3712, 0.8561, 0.9415], ["O", 0.5669, 0.2296, 0.71], ["Ti", 0.0696, 0.6902, 0.7807], ["O", 0.4213, 0.2058, 0.7875], ["O", 0.3311, 0.6772, 0.9622], ["O", 0.8267, 0.1646, 0.9628], ["O", 0.3566, 0.702, 0.6486], ["O", 0.1519, 0.312, 0.65], ["Mg", 0.8328, 0.0087, 0.6775], ["O", 0.7068, 0.1452, 0.9116], ["Ti", 0.5444, 0.0426, 0.8906], ["Ti", 0.3913, 0.8612, 0.7693], ["Ti", 0.5741, 0.5566, 0.7512], ["O", 0.2638, 0.7712, 0.8023], ["Ti", 0.6779, 0.191, 0.6839], ["O", 0.0126, 0.4834, 0.65], ["O", 0.175, 0.3451, 0.9625], ["O", 0.3411, 0.9799, 0.9157], ["O", 0.3067, 0.2797, 0.7014], ["O", 0.3365, 0.8129, 0.7002], ["Ti", 0.9951, 0.8124, 0.6746], ["O", 0.9386, 0.5058, 0.7731], ["O", 0.1906, 0.8418, 0.9631], ["O", 0.835, 0.8305, 0.6968], ["O", 0.0232, 0.9952, 0.9626], ["O", 0.4813, 0.7721, 0.7523], ["O", 0.955, 0.7003, 0.8084], ["O", 0.54, 0.957, 0.798], ["Ti", 0.5311, 0.215, 0.7559], ["O", 0.8417, 0.1781, 0.6513], ["Ti", 0.8047, 0.3142, 0.9396], ["O", 0.8583, 0.3098, 0.7028], ["Ti", 0.8837, 0.8086, 0.8954], ["O", 0.0027, 0.9992, 0.6503], ["O", 0.4399, 0.4055, 0.8423], ["Ti", 0.6429, 0.6661, 0.935], ["O", 0.8707, 0.1747, 0.8103], ["O", 0.6301, 0.4301, 0.7623], ["O", 0.0333, 0.8146, 0.9158], ["O", 0.5277, 0.513, 0.6514], ["O", 0.6518, 0.8163, 0.9641], ["Mg", 0.3358, 0.4994, 0.9434], ["Ti", 0.4249, 0.8532, 0.8351], ["O", 0.3421, 0.9103, 0.8624], ["Ti", 0.1717, 0.0038, 0.94], ["O", 0.0283, 0.1828, 0.6967], ["Ti", 0.1909, 0.851, 0.7206], ["O", 0.6634, 0.838, 0.6506], ["O", 0.0335, 0.7092, 0.7009], ["O", 0.7809, 0.8685, 0.9155], ["O", 0.8424, 0.0378, 0.7568], ["O", 0.9313, 0.8791, 0.8572], ["O", 0.429, 0.6904, 0.8424], ["Ti", 0.5392, 0.6017, 0.8287], ["O", 0.0671, 0.3344, 0.759], ["Ti", 0.1792, 0.1557, 0.6749], ["Ti", 0.655, 0.672, 0.6801], ["O", 0.8313, 0.4302, 0.9082], ["O", 0.4889, 0.6054, 0.914], ["O", 0.1859, 0.2755, 0.8038]]}, "definitions": "The barrier for holes is the channel's valence edge less the insulator's, and that for electrons is the insulator's conduction edge less the channel's. By our own rule, the glass's valence edge passes over one filled level for every 20 anions, which in oxides usually puts it 0.2 to 0.7 eV under the highest, and with nitrogen can put it further. Its conduction edge passes over up to as many empty levels that are spread over fewer than ten atoms.", "run_times": ["r²SCAN and HSE06 on the channel's crystal (8 atoms): 8 s on 16 vCPUs (Intel Xeon).", "melt, quench and vibrations of the glass with PET-MAD, 6 runs (108 atoms): 1,388 to 2,891 s each on 4 vCPUs (AMD EPYC, Intel Xeon).", "r²SCAN relaxation of the glass in the DFT code, 6 runs (108 atoms): 123 to 564 s each on 16 vCPUs (AMD EPYC).", "levels of the glass in the DFT code, once with HSE06 and twice with dielectric-dependent PBE0, 6 runs (108 atoms): 455 to 733 s each on 16 vCPUs (AMD EPYC, Intel Xeon).", "melt and quench of the insulator on the channel with PET-MAD, 10 runs (280 atoms): 852 to 2,344 s each on 16 vCPUs (AMD EPYC, Intel Xeon).", "r²SCAN relaxation of the stack in the DFT code, 10 runs (376 atoms): 196 to 450 s each on 16 vCPUs (AMD EPYC, Intel Xeon)."]}